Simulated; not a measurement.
{"series": "A vacancy of O at the interface, for amorphous Al₂O₃ between electrodes, by the electrode", "what_changes": "the electrode", "about": "These values are gathered from the members' own records, and the series may have further members that aren't given here. A pair of members is compared in the methods that have both. The methods disagree on it if two put it in opposite orders, each by more than any stated margin, and it's otherwise too close to tell if one is within that margin. Signs are counted likewise. A percentage is null where the mean size is within the margin. Agreement between methods doesn't show that they're right.", "quantities": [{"quantity": "the formation energy at the electrode's Fermi level, with atoms from their elements, in eV", "methods_and_checks": ["Plane-wave PAW DFT, with waves that fade out about a cutoff of 510 eV and end at 561, a shifted 2×2×1 k-mesh and 0.2 eV of Gaussian smearing, extrapolated to none. The meta-GGA r²SCAN relaxed all the atoms, and so did the screened hybrid HSE06 for a defect that was put over 3.5 Å into the oxide. The other values, with the meta-GGA LAK's and the GGA PBEsol's, are single points on r²SCAN's structures. Each functional's last run had a search for lower electronic states, and a free spin unless a note says otherwise. A hybrid gives the oxide the widest gap of these, and is the least suited to the metal. Against 10 measured barriers for electrons, in stacks with stoichiometric interfaces, HSE06 was 1.34 eV off on average (42% of their size), mostly too low. That failed our check, as it did no better between like cases than predicting no change. Against 8 measured barriers for electrons, in stacks with oxidised interfaces, HSE06 was 0.80 eV off on average (25% of their size), mostly too low. That failed our check, as it did no better between like cases than predicting no change. A defect's shift of the barrier had the measured sign in 9 of 9 cases in HSE06, as a median over sites, though 7 of those medians were under 0.1 eV. No formation energy or size of a shift was checked. The members also differ in their sites' own bonding. Each stack has its own density, of 6 to 11 × 10¹³ defects per cm², and no energy is corrected to a lone defect."], "members": [{"member": "Mo(110) with 6.2 more O per nm², 1.2 Å from the electrode's outer plane at interface 1, where O150 had three Mo and one Al", "HSE06": 3.67, "LAK": 3.83, "r²SCAN": 3.91, "PBEsol": 3.84}, {"member": "Mo(110) with 6.2 more O per nm², 1.2 Å from the electrode's outer plane at interface 2, where O254 had three Mo and one Al", "HSE06": 3.93, "LAK": 4.17, "r²SCAN": 4.23, "PBEsol": 3.97}, {"member": "Mo(110), 1.1 Å from the electrode's outer plane at interface 1, where O181 had three Mo and one Al", "HSE06": 4.02, "LAK": 4.13, "r²SCAN": 4.21, "PBEsol": 3.98}, {"member": "Mo(110), 2.5 Å from the electrode's outer plane at interface 2, where O164 had two Al and one Mo", "note": "The barrier's shift is this form's, and not the defect's in general. In r²SCAN another form is 0.03 eV higher, and at this cell's density shifts it by +0.43 eV instead of +0.15. ", "LAK": 5.62, "r²SCAN": 5.71, "PBEsol": 5.32}, {"member": "Pt(111), 2.2 Å from the electrode's outer plane at interface 2, where O164 had two Al and one Pt", "note": "The barrier's shift is this form's, and not the defect's in general. In r²SCAN another form, in which no atom has left its site, is 0.14 eV higher, and at this cell's density shifts it by −0.40 eV instead of −0.51. With a free spin HSE06 makes a false magnet of this electrode (0.50 μB on its average atom), so its values here have no spin. With a free spin LAK makes a false magnet of this electrode (0.47 μB on its average atom), so its values here have no spin. In r²SCAN this glass's bands lie about 0.5 eV lower in its middle than near its faces, which a charged defect feels, and which the given edges average out. ", "HSE06": 3.33, "LAK": 3.74, "r²SCAN": 3.73, "PBEsol": 3.61}, {"member": "Pt(111), 2.3 Å from the electrode's outer plane at interface 1, where O151 had two Al and one Pt", "note": "It's only metastable here: a relaxation in which the vacancy hopped or its surroundings rebonded gave a lower formation energy, of about 3.51 eV in r²SCAN. With a free spin HSE06 makes a false magnet of this electrode (0.50 μB on its average atom), so its values here have no spin. With a free spin LAK makes a false magnet of this electrode (0.47 μB on its average atom), so its values here have no spin. In r²SCAN this glass's bands lie about 0.5 eV lower in its middle than near its faces, which a charged defect feels, and which the given edges average out. ", "HSE06": 3.29, "LAK": 3.44, "r²SCAN": 3.67, "PBEsol": 3.68}, {"member": "Ru(0001), 2.1 Å from the electrode's outer plane at interface 1, where O103 had two Al and one Ru", "note": "With a free spin HSE06 makes a false magnet of this electrode (0.30 μB on its average atom), so its values here have no spin. ", "HSE06": 3.6, "LAK": 3.93, "r²SCAN": 3.92, "PBEsol": 3.68}, {"member": "Ru(0001), 2.2 Å from the electrode's outer plane at interface 2, where O145 had two Al and one Ru", "note": "The barrier's shift is this form's, and not the defect's in general. In r²SCAN another form, in which no atom has left its site, is 0.47 eV higher, and at this cell's density shifts it by −0.01 eV instead of +0.66. With a free spin HSE06 makes a false magnet of this electrode (0.30 μB on its average atom), so its values here have no spin. In LAK the spins of far atoms differ from the clean stack's, which adds noise to that energy. ", "HSE06": 3.87, "LAK": 4.3, "r²SCAN": 4.21, "PBEsol": 3.67}, {"member": "TaN(001) with 4.8 more O per nm², 2.0 Å from the electrode's outer plane at interface 1, where O190 had two Al and one Ta", "note": "In r²SCAN Al200 has left its site, 2.1 Å from the electrode's outer plane at interface 1, for a place 1.9 Å away and 2.8 Å from the electrode's outer plane at interface 1. So the values are of the defect together with that rearrangement. In r²SCAN the bonding also changed over 5 Å from the defect (6 bonds), which is particular to this model, and the bands' shifts include that dipole. Atoms there moved by up to 1.0 Å, so in another cell the energy could differ by half an eV or more. The barrier's shift is this form's, and not the defect's in general. In r²SCAN another form, in which no atom has left its site, is 0.61 eV higher, and at this cell's density shifts it by −0.38 eV instead of −0.03. In r²SCAN this glass's bands lie about 0.4 eV higher in its middle than near its faces, which a charged defect feels, and which the given edges average out. ", "HSE06": 4.93, "LAK": 5.32, "r²SCAN": 5.31, "PBEsol": 5.08}, {"member": "TaN(001) with 4.8 more O per nm², 2.0 Å from the electrode's outer plane at interface 2, where O231 had one Al and one Ta", "note": "It's only metastable here: a relaxation in which the vacancy hopped or its surroundings rebonded gave a lower formation energy, of about 4.88 eV in r²SCAN. In r²SCAN this glass's bands lie about 0.4 eV higher in its middle than near its faces, which a charged defect feels, and which the given edges average out. ", "HSE06": 5.88, "LAK": 6.09, "r²SCAN": 6.07, "PBEsol": 5.66}, {"member": "TaN(001), 1.9 Å from the electrode's outer plane at interface 1, where O191 had two Al and one Ta", "note": "In r²SCAN the bonding also changed over 5 Å from the defect (Al293–O295), which is particular to this model, and the bands' shifts include that dipole. Atoms there moved by up to 1.2 Å, so in another cell the energy could differ by half an eV or more. The barrier's shift is this form's, and not the defect's in general. In r²SCAN another form, in which no atom has left its site, is 0.35 eV higher, and at this cell's density shifts it by +0.03 eV instead of +0.33. The clean oxide has filled states of its own in its gap, 1.7 eV under the Fermi level in r²SCAN. ", "HSE06": 5.47, "LAK": 5.97, "r²SCAN": 5.78, "PBEsol": 5.35}, {"member": "TaN(001), 2.1 Å from the electrode's outer plane at interface 2, where O258 had three Al and one Ta", "note": "In r²SCAN N17 has left its own site and taken the O's, so the values include that move, and the vacancy is no longer at the place given. The barrier's shift is this form's, and not the defect's in general. In r²SCAN another form, in which no atom has left its site, is 2.17 eV higher, and at this cell's density shifts it by +0.05 eV instead of +0.29. The clean oxide has filled states of its own in its gap, 1.7 eV under the Fermi level in r²SCAN. ", "HSE06": 4.26, "LAK": 3.98, "r²SCAN": 4.47, "PBEsol": 4.53}, {"member": "TiN(001) with 5.2 more O per nm², 1.9 Å from the electrode's outer plane at interface 1, where O302 had two Al and one Ti", "note": "In r²SCAN the bonding also changed over 5 Å from the defect (Al148–O290), which is particular to this model, and the bands' shifts include that dipole. "}, {"member": "TiN(001) with 5.2 more O per nm², 2.1 Å from the electrode's outer plane at interface 2, where O311 had one Al and one Ti", "note": "The barrier's shift is this form's, and not the defect's in general. In r²SCAN another form is 0.08 eV higher, and at this cell's density shifts it by −0.05 eV instead of −0.52. ", "HSE06": 4.87, "LAK": 5.42, "r²SCAN": 5.15, "PBEsol": 4.6}, {"member": "TiN(001), 2.0 Å from the electrode's outer plane at interface 2, where O176 had two Al and one Ti", "note": "In r²SCAN this glass's bands lie about 0.6 eV lower in its middle than near its faces, which a charged defect feels, and which the given edges average out. ", "HSE06": 5.77, "LAK": 6.05, "r²SCAN": 6.06, "PBEsol": 5.62}, {"member": "TiN(001), 2.2 Å from the electrode's outer plane at interface 1, where O237 had three Al and one Ti", "note": "In r²SCAN the bonding also changed over 5 Å from the defect (O238–Al265 and O138–Al265), which is particular to this model, and the bands' shifts include that dipole. In r²SCAN this glass's bands lie about 0.6 eV lower in its middle than near its faces, which a charged defect feels, and which the given edges average out. ", "HSE06": 6.44, "LAK": 6.69, "r²SCAN": 6.75, "PBEsol": 6.27}, {"member": "W(110) with 6.2 more O per nm², 1.3 Å from the electrode's outer plane at interface 1, where O244 had three W and one Al", "note": "In r²SCAN the bonding also changed over 5 Å from the defect (Al126–O228, Al108–O123 and Al165–O228), which is particular to this model, and the bands' shifts include that dipole. Atoms there moved by up to 0.9 Å, so in another cell the energy could differ by half an eV or more. The barrier's shift is this form's, and not the defect's in general. In r²SCAN another form, in which no atom has left its site, is 0.75 eV higher, and at this cell's density shifts it by +0.08 eV instead of +0.18. So the bands' shifts may include about that much of the stack's own rearrangement. ", "HSE06": 3.94, "LAK": 4.16, "r²SCAN": 4.29, "PBEsol": 4.14}, {"member": "W(110) with 6.2 more O per nm², 1.4 Å from the electrode's outer plane at interface 2, where O259 had three W and one Al", "HSE06": 4.0, "LAK": 4.16, "r²SCAN": 4.24, "PBEsol": 4.09}, {"member": "W(110), 1.3 Å from the electrode's outer plane at interface 2, where O233 had three W and one Al", "HSE06": 4.23, "LAK": 4.38, "r²SCAN": 4.41, "PBEsol": 4.2}, {"member": "W(110), 1.4 Å from the electrode's outer plane at interface 1, where O99 had three W and one Al", "note": "The barrier's shift is this form's, and not the defect's in general. In r²SCAN another form, in which no atom has left its site, is 0.09 eV higher, and at this cell's density shifts it by −0.10 eV instead of −0.34. ", "HSE06": 4.18, "LAK": 4.48, "r²SCAN": 4.5, "PBEsol": 4.46}]}, {"quantity": "the shift of the electron barrier at the nearer interface, scaled in proportion to 10¹⁴ defects per cm², in eV", "methods_and_checks": ["Plane-wave PAW DFT, with waves that fade out about a cutoff of 510 eV and end at 561, a shifted 2×2×1 k-mesh and 0.2 eV of Gaussian smearing, extrapolated to none. The meta-GGA r²SCAN relaxed all the atoms, and so did the screened hybrid HSE06 for a defect that was put over 3.5 Å into the oxide. The other values, with the meta-GGA LAK's and the GGA PBEsol's, are single points on r²SCAN's structures. Each functional's last run had a search for lower electronic states, and a free spin unless a note says otherwise. A hybrid gives the oxide the widest gap of these, and is the least suited to the metal. Against 10 measured barriers for electrons, in stacks with stoichiometric interfaces, HSE06 was 1.34 eV off on average (42% of their size), mostly too low. That failed our check, as it did no better between like cases than predicting no change. Against 8 measured barriers for electrons, in stacks with oxidised interfaces, HSE06 was 0.80 eV off on average (25% of their size), mostly too low. That failed our check, as it did no better between like cases than predicting no change. A defect's shift of the barrier had the measured sign in 9 of 9 cases in HSE06, as a median over sites, though 7 of those medians were under 0.1 eV. No formation energy or size of a shift was checked. The members also differ in their sites' own bonding. Each stack has its own density, of 6 to 11 × 10¹³ defects per cm², and no energy is corrected to a lone defect."], "members": [{"member": "Mo(110) with 6.2 more O per nm², 1.2 Å from the electrode's outer plane at interface 1, where O150 had three Mo and one Al", "HSE06": -0.03, "LAK": -0.06, "r²SCAN": -0.03, "PBEsol": -0.01}, {"member": "Mo(110) with 6.2 more O per nm², 1.2 Å from the electrode's outer plane at interface 2, where O254 had three Mo and one Al", "HSE06": -0.06, "LAK": -0.06, "r²SCAN": -0.07, "PBEsol": -0.06}, {"member": "Mo(110), 1.1 Å from the electrode's outer plane at interface 1, where O181 had three Mo and one Al", "HSE06": 0.07, "LAK": 0.08, "r²SCAN": 0.07, "PBEsol": 0.07}, {"member": "Mo(110), 2.5 Å from the electrode's outer plane at interface 2, where O164 had two Al and one Mo", "note": "The barrier's shift is this form's, and not the defect's in general. In r²SCAN another form is 0.03 eV higher, and at this cell's density shifts it by +0.43 eV instead of +0.15. ", "HSE06": 0.16, "LAK": 0.19, "r²SCAN": 0.17, "PBEsol": 0.15}, {"member": "Pt(111), 2.2 Å from the electrode's outer plane at interface 2, where O164 had two Al and one Pt", "note": "The barrier's shift is this form's, and not the defect's in general. In r²SCAN another form, in which no atom has left its site, is 0.14 eV higher, and at this cell's density shifts it by −0.40 eV instead of −0.51. With a free spin HSE06 makes a false magnet of this electrode (0.50 μB on its average atom), so its values here have no spin. With a free spin LAK makes a false magnet of this electrode (0.47 μB on its average atom), so its values here have no spin. In r²SCAN this glass's bands lie about 0.5 eV lower in its middle than near its faces, which a charged defect feels, and which the given edges average out. ", "HSE06": -0.53, "LAK": -0.52, "r²SCAN": -0.51, "PBEsol": -0.46}, {"member": "Pt(111), 2.3 Å from the electrode's outer plane at interface 1, where O151 had two Al and one Pt", "note": "It's only metastable here: a relaxation in which the vacancy hopped or its surroundings rebonded gave a lower formation energy, of about 3.51 eV in r²SCAN. With a free spin HSE06 makes a false magnet of this electrode (0.50 μB on its average atom), so its values here have no spin. With a free spin LAK makes a false magnet of this electrode (0.47 μB on its average atom), so its values here have no spin. In r²SCAN this glass's bands lie about 0.5 eV lower in its middle than near its faces, which a charged defect feels, and which the given edges average out. ", "HSE06": -0.25, "PBEsol": -0.21}, {"member": "Ru(0001), 2.1 Å from the electrode's outer plane at interface 1, where O103 had two Al and one Ru", "note": "With a free spin HSE06 makes a false magnet of this electrode (0.30 μB on its average atom), so its values here have no spin. ", "HSE06": -0.48, "LAK": -0.48, "r²SCAN": -0.48, "PBEsol": -0.44}, {"member": "Ru(0001), 2.2 Å from the electrode's outer plane at interface 2, where O145 had two Al and one Ru", "note": "The barrier's shift is this form's, and not the defect's in general. In r²SCAN another form, in which no atom has left its site, is 0.47 eV higher, and at this cell's density shifts it by −0.01 eV instead of +0.66. With a free spin HSE06 makes a false magnet of this electrode (0.30 μB on its average atom), so its values here have no spin. In LAK the spins of far atoms differ from the clean stack's, which adds noise to that energy. ", "HSE06": 0.66, "LAK": 0.67, "PBEsol": 0.57}, {"member": "TaN(001) with 4.8 more O per nm², 2.0 Å from the electrode's outer plane at interface 1, where O190 had two Al and one Ta", "note": "In r²SCAN Al200 has left its site, 2.1 Å from the electrode's outer plane at interface 1, for a place 1.9 Å away and 2.8 Å from the electrode's outer plane at interface 1. So the values are of the defect together with that rearrangement. In r²SCAN the bonding also changed over 5 Å from the defect (6 bonds), which is particular to this model, and the bands' shifts include that dipole. Atoms there moved by up to 1.0 Å, so in another cell the energy could differ by half an eV or more. The barrier's shift is this form's, and not the defect's in general. In r²SCAN another form, in which no atom has left its site, is 0.61 eV higher, and at this cell's density shifts it by −0.38 eV instead of −0.03. In r²SCAN this glass's bands lie about 0.4 eV higher in its middle than near its faces, which a charged defect feels, and which the given edges average out. ", "HSE06": -0.06, "LAK": -0.05, "r²SCAN": -0.04, "PBEsol": -0.03}, {"member": "TaN(001) with 4.8 more O per nm², 2.0 Å from the electrode's outer plane at interface 2, where O231 had one Al and one Ta", "note": "It's only metastable here: a relaxation in which the vacancy hopped or its surroundings rebonded gave a lower formation energy, of about 4.88 eV in r²SCAN. In r²SCAN this glass's bands lie about 0.4 eV higher in its middle than near its faces, which a charged defect feels, and which the given edges average out. ", "HSE06": 0.05, "LAK": 0.08, "r²SCAN": 0.04, "PBEsol": 0.05}, {"member": "TaN(001), 1.9 Å from the electrode's outer plane at interface 1, where O191 had two Al and one Ta", "note": "In r²SCAN the bonding also changed over 5 Å from the defect (Al293–O295), which is particular to this model, and the bands' shifts include that dipole. Atoms there moved by up to 1.2 Å, so in another cell the energy could differ by half an eV or more. The barrier's shift is this form's, and not the defect's in general. In r²SCAN another form, in which no atom has left its site, is 0.35 eV higher, and at this cell's density shifts it by +0.03 eV instead of +0.33. The clean oxide has filled states of its own in its gap, 1.7 eV under the Fermi level in r²SCAN. ", "HSE06": 0.45, "LAK": 0.45, "r²SCAN": 0.41, "PBEsol": 0.4}, {"member": "TaN(001), 2.1 Å from the electrode's outer plane at interface 2, where O258 had three Al and one Ta", "note": "In r²SCAN N17 has left its own site and taken the O's, so the values include that move, and the vacancy is no longer at the place given. The barrier's shift is this form's, and not the defect's in general. In r²SCAN another form, in which no atom has left its site, is 2.17 eV higher, and at this cell's density shifts it by +0.05 eV instead of +0.29. The clean oxide has filled states of its own in its gap, 1.7 eV under the Fermi level in r²SCAN. ", "HSE06": 0.38, "LAK": 0.38, "r²SCAN": 0.36, "PBEsol": 0.33}, {"member": "TiN(001) with 5.2 more O per nm², 1.9 Å from the electrode's outer plane at interface 1, where O302 had two Al and one Ti", "note": "In r²SCAN the bonding also changed over 5 Å from the defect (Al148–O290), which is particular to this model, and the bands' shifts include that dipole. ", "HSE06": -0.8, "LAK": -0.77, "r²SCAN": -0.75, "PBEsol": -0.69}, {"member": "TiN(001) with 5.2 more O per nm², 2.1 Å from the electrode's outer plane at interface 2, where O311 had one Al and one Ti", "note": "The barrier's shift is this form's, and not the defect's in general. In r²SCAN another form is 0.08 eV higher, and at this cell's density shifts it by −0.05 eV instead of −0.52. "}, {"member": "TiN(001), 2.0 Å from the electrode's outer plane at interface 2, where O176 had two Al and one Ti", "note": "In r²SCAN this glass's bands lie about 0.6 eV lower in its middle than near its faces, which a charged defect feels, and which the given edges average out. ", "HSE06": 0.0, "LAK": 0.0, "r²SCAN": -0.01, "PBEsol": 0.01}, {"member": "TiN(001), 2.2 Å from the electrode's outer plane at interface 1, where O237 had three Al and one Ti", "note": "In r²SCAN the bonding also changed over 5 Å from the defect (O238–Al265 and O138–Al265), which is particular to this model, and the bands' shifts include that dipole. In r²SCAN this glass's bands lie about 0.6 eV lower in its middle than near its faces, which a charged defect feels, and which the given edges average out. ", "HSE06": 0.07, "LAK": 0.06, "r²SCAN": 0.06, "PBEsol": 0.06}, {"member": "W(110) with 6.2 more O per nm², 1.3 Å from the electrode's outer plane at interface 1, where O244 had three W and one Al", "note": "In r²SCAN the bonding also changed over 5 Å from the defect (Al126–O228, Al108–O123 and Al165–O228), which is particular to this model, and the bands' shifts include that dipole. Atoms there moved by up to 0.9 Å, so in another cell the energy could differ by half an eV or more. The barrier's shift is this form's, and not the defect's in general. In r²SCAN another form, in which no atom has left its site, is 0.75 eV higher, and at this cell's density shifts it by +0.08 eV instead of +0.18. So the bands' shifts may include about that much of the stack's own rearrangement. ", "r²SCAN": 0.2, "PBEsol": 0.2}, {"member": "W(110) with 6.2 more O per nm², 1.4 Å from the electrode's outer plane at interface 2, where O259 had three W and one Al", "HSE06": -0.02, "LAK": -0.02, "r²SCAN": -0.03, "PBEsol": -0.02}, {"member": "W(110), 1.3 Å from the electrode's outer plane at interface 2, where O233 had three W and one Al", "HSE06": -0.07, "LAK": -0.06, "r²SCAN": -0.07, "PBEsol": -0.05}, {"member": "W(110), 1.4 Å from the electrode's outer plane at interface 1, where O99 had three W and one Al", "note": "The barrier's shift is this form's, and not the defect's in general. In r²SCAN another form, in which no atom has left its site, is 0.09 eV higher, and at this cell's density shifts it by −0.10 eV instead of −0.34. ", "HSE06": -0.4, "LAK": -0.41, "r²SCAN": -0.39, "PBEsol": -0.34}]}, {"quantity": "the energy of moving that O atom to a place between the electrode's inner atoms, in eV", "methods_and_checks": ["Plane-wave PAW DFT, with waves that fade out about a cutoff of 510 eV and end at 561, a shifted 2×2×1 k-mesh and 0.2 eV of Gaussian smearing, extrapolated to none. The meta-GGA r²SCAN relaxed all the atoms, and so did the screened hybrid HSE06 for a defect that was put over 3.5 Å into the oxide. The other values, with the meta-GGA LAK's and the GGA PBEsol's, are single points on r²SCAN's structures. Each functional's last run had a search for lower electronic states, and a free spin unless a note says otherwise. A hybrid gives the oxide the widest gap of these, and is the least suited to the metal. Against 10 measured barriers for electrons, in stacks with stoichiometric interfaces, HSE06 was 1.34 eV off on average (42% of their size), mostly too low. That failed our check, as it did no better between like cases than predicting no change. Against 8 measured barriers for electrons, in stacks with oxidised interfaces, HSE06 was 0.80 eV off on average (25% of their size), mostly too low. That failed our check, as it did no better between like cases than predicting no change. A defect's shift of the barrier had the measured sign in 9 of 9 cases in HSE06, as a median over sites, though 7 of those medians were under 0.1 eV. No formation energy or size of a shift was checked. The members also differ in their sites' own bonding. Each stack has its own density, of 6 to 11 × 10¹³ defects per cm², and no energy is corrected to a lone defect."], "members": [{"member": "Mo(110) with 6.2 more O per nm², 1.2 Å from the electrode's outer plane at interface 1, where O150 had three Mo and one Al", "HSE06": 2.98, "LAK": 2.8, "r²SCAN": 2.77, "PBEsol": 2.65}, {"member": "Mo(110) with 6.2 more O per nm², 1.2 Å from the electrode's outer plane at interface 2, where O254 had three Mo and one Al", "HSE06": 3.24, "LAK": 3.15, "r²SCAN": 3.09, "PBEsol": 2.78}, {"member": "Mo(110), 1.1 Å from the electrode's outer plane at interface 1, where O181 had three Mo and one Al", "HSE06": 3.62, "LAK": 3.45, "r²SCAN": 3.45, "PBEsol": 3.19}, {"member": "Mo(110), 2.5 Å from the electrode's outer plane at interface 2, where O164 had two Al and one Mo", "note": "The barrier's shift is this form's, and not the defect's in general. In r²SCAN another form is 0.03 eV higher, and at this cell's density shifts it by +0.43 eV instead of +0.15. ", "HSE06": 4.92, "LAK": 4.94, "r²SCAN": 4.95, "PBEsol": 4.52}, {"member": "Pt(111), 2.2 Å from the electrode's outer plane at interface 2, where O164 had two Al and one Pt", "note": "The barrier's shift is this form's, and not the defect's in general. In r²SCAN another form, in which no atom has left its site, is 0.14 eV higher, and at this cell's density shifts it by −0.40 eV instead of −0.51. With a free spin HSE06 makes a false magnet of this electrode (0.50 μB on its average atom), so its values here have no spin. With a free spin LAK makes a false magnet of this electrode (0.47 μB on its average atom), so its values here have no spin. In r²SCAN this glass's bands lie about 0.5 eV lower in its middle than near its faces, which a charged defect feels, and which the given edges average out. ", "HSE06": 4.18, "LAK": 4.63, "r²SCAN": 4.61, "PBEsol": 4.68}, {"member": "Pt(111), 2.3 Å from the electrode's outer plane at interface 1, where O151 had two Al and one Pt", "note": "It's only metastable here: a relaxation in which the vacancy hopped or its surroundings rebonded gave a lower formation energy, of about 3.51 eV in r²SCAN. With a free spin HSE06 makes a false magnet of this electrode (0.50 μB on its average atom), so its values here have no spin. With a free spin LAK makes a false magnet of this electrode (0.47 μB on its average atom), so its values here have no spin. In r²SCAN this glass's bands lie about 0.5 eV lower in its middle than near its faces, which a charged defect feels, and which the given edges average out. ", "HSE06": 4.14, "LAK": 4.32, "r²SCAN": 4.55, "PBEsol": 4.75}, {"member": "Ru(0001), 2.1 Å from the electrode's outer plane at interface 1, where O103 had two Al and one Ru", "note": "With a free spin HSE06 makes a false magnet of this electrode (0.30 μB on its average atom), so its values here have no spin. ", "HSE06": 4.7, "LAK": 4.95, "r²SCAN": 4.85, "PBEsol": 4.55}, {"member": "Ru(0001), 2.2 Å from the electrode's outer plane at interface 2, where O145 had two Al and one Ru", "note": "The barrier's shift is this form's, and not the defect's in general. In r²SCAN another form, in which no atom has left its site, is 0.47 eV higher, and at this cell's density shifts it by −0.01 eV instead of +0.66. With a free spin HSE06 makes a false magnet of this electrode (0.30 μB on its average atom), so its values here have no spin. In LAK the spins of far atoms differ from the clean stack's, which adds noise to that energy. ", "HSE06": 4.96, "LAK": 5.32, "r²SCAN": 5.14, "PBEsol": 4.55}, {"member": "TaN(001) with 4.8 more O per nm², 2.0 Å from the electrode's outer plane at interface 1, where O190 had two Al and one Ta", "note": "In r²SCAN Al200 has left its site, 2.1 Å from the electrode's outer plane at interface 1, for a place 1.9 Å away and 2.8 Å from the electrode's outer plane at interface 1. So the values are of the defect together with that rearrangement. In r²SCAN the bonding also changed over 5 Å from the defect (6 bonds), which is particular to this model, and the bands' shifts include that dipole. Atoms there moved by up to 1.0 Å, so in another cell the energy could differ by half an eV or more. The barrier's shift is this form's, and not the defect's in general. In r²SCAN another form, in which no atom has left its site, is 0.61 eV higher, and at this cell's density shifts it by −0.38 eV instead of −0.03. In r²SCAN this glass's bands lie about 0.4 eV higher in its middle than near its faces, which a charged defect feels, and which the given edges average out. ", "HSE06": 4.45, "LAK": 3.86, "r²SCAN": 4.32, "PBEsol": 4.84}, {"member": "TaN(001) with 4.8 more O per nm², 2.0 Å from the electrode's outer plane at interface 2, where O231 had one Al and one Ta", "note": "It's only metastable here: a relaxation in which the vacancy hopped or its surroundings rebonded gave a lower formation energy, of about 4.88 eV in r²SCAN. In r²SCAN this glass's bands lie about 0.4 eV higher in its middle than near its faces, which a charged defect feels, and which the given edges average out. ", "HSE06": 5.4, "LAK": 4.63, "r²SCAN": 5.08, "PBEsol": 5.41}, {"member": "TiN(001) with 5.2 more O per nm², 1.9 Å from the electrode's outer plane at interface 1, where O302 had two Al and one Ti", "note": "In r²SCAN the bonding also changed over 5 Å from the defect (Al148–O290), which is particular to this model, and the bands' shifts include that dipole. "}, {"member": "TiN(001) with 5.2 more O per nm², 2.1 Å from the electrode's outer plane at interface 2, where O311 had one Al and one Ti", "note": "The barrier's shift is this form's, and not the defect's in general. In r²SCAN another form is 0.08 eV higher, and at this cell's density shifts it by −0.05 eV instead of −0.52. ", "HSE06": 6.61, "LAK": 7.13, "r²SCAN": 6.65, "PBEsol": 6.15}, {"member": "W(110) with 6.2 more O per nm², 1.3 Å from the electrode's outer plane at interface 1, where O244 had three W and one Al", "note": "In r²SCAN the bonding also changed over 5 Å from the defect (Al126–O228, Al108–O123 and Al165–O228), which is particular to this model, and the bands' shifts include that dipole. Atoms there moved by up to 0.9 Å, so in another cell the energy could differ by half an eV or more. The barrier's shift is this form's, and not the defect's in general. In r²SCAN another form, in which no atom has left its site, is 0.75 eV higher, and at this cell's density shifts it by +0.08 eV instead of +0.18. So the bands' shifts may include about that much of the stack's own rearrangement. ", "HSE06": 4.7, "LAK": 4.95, "r²SCAN": 4.66, "PBEsol": 4.3}, {"member": "W(110) with 6.2 more O per nm², 1.4 Å from the electrode's outer plane at interface 2, where O259 had three W and one Al", "HSE06": 4.76, "LAK": 4.95, "r²SCAN": 4.62, "PBEsol": 4.25}, {"member": "W(110), 1.3 Å from the electrode's outer plane at interface 2, where O233 had three W and one Al", "HSE06": 4.94, "LAK": 5.12, "r²SCAN": 4.72, "PBEsol": 4.28}, {"member": "W(110), 1.4 Å from the electrode's outer plane at interface 1, where O99 had three W and one Al", "note": "The barrier's shift is this form's, and not the defect's in general. In r²SCAN another form, in which no atom has left its site, is 0.09 eV higher, and at this cell's density shifts it by −0.10 eV instead of −0.34. ", "HSE06": 4.89, "LAK": 5.22, "r²SCAN": 4.8, "PBEsol": 4.54}]}, {"quantity": "the energy of moving that O atom to a place in a vacancy of N that the electrode already has, in eV", "methods_and_checks": ["Plane-wave PAW DFT, with waves that fade out about a cutoff of 510 eV and end at 561, a shifted 2×2×1 k-mesh and 0.2 eV of Gaussian smearing, extrapolated to none. The meta-GGA r²SCAN relaxed all the atoms, and so did the screened hybrid HSE06 for a defect that was put over 3.5 Å into the oxide. The other values, with the meta-GGA LAK's and the GGA PBEsol's, are single points on r²SCAN's structures. Each functional's last run had a search for lower electronic states, and a free spin unless a note says otherwise. A hybrid gives the oxide the widest gap of these, and is the least suited to the metal. Against 10 measured barriers for electrons, in stacks with stoichiometric interfaces, HSE06 was 1.34 eV off on average (42% of their size), mostly too low. That failed our check, as it did no better between like cases than predicting no change. Against 8 measured barriers for electrons, in stacks with oxidised interfaces, HSE06 was 0.80 eV off on average (25% of their size), mostly too low. That failed our check, as it did no better between like cases than predicting no change. A defect's shift of the barrier had the measured sign in 9 of 9 cases in HSE06, as a median over sites, though 7 of those medians were under 0.1 eV. No formation energy or size of a shift was checked. The members also differ in their sites' own bonding. Each stack has its own density, of 6 to 11 × 10¹³ defects per cm², and no energy is corrected to a lone defect."], "members": [{"member": "TiN(001) with 5.2 more O per nm², 1.9 Å from the electrode's outer plane at interface 1, where O302 had two Al and one Ti", "note": "In r²SCAN the bonding also changed over 5 Å from the defect (Al148–O290), which is particular to this model, and the bands' shifts include that dipole. "}, {"member": "TiN(001) with 5.2 more O per nm², 2.1 Å from the electrode's outer plane at interface 2, where O311 had one Al and one Ti", "note": "The barrier's shift is this form's, and not the defect's in general. In r²SCAN another form is 0.08 eV higher, and at this cell's density shifts it by −0.05 eV instead of −0.52. ", "HSE06": 0.41, "LAK": 0.68, "r²SCAN": 0.29, "PBEsol": 0.1}, {"member": "TiN(001), 2.0 Å from the electrode's outer plane at interface 2, where O176 had two Al and one Ti", "note": "In r²SCAN this glass's bands lie about 0.6 eV lower in its middle than near its faces, which a charged defect feels, and which the given edges average out. ", "HSE06": 1.75, "LAK": 1.56, "r²SCAN": 1.45, "PBEsol": 1.32}, {"member": "TiN(001), 2.2 Å from the electrode's outer plane at interface 1, where O237 had three Al and one Ti", "note": "In r²SCAN the bonding also changed over 5 Å from the defect (O238–Al265 and O138–Al265), which is particular to this model, and the bands' shifts include that dipole. In r²SCAN this glass's bands lie about 0.6 eV lower in its middle than near its faces, which a charged defect feels, and which the given edges average out. ", "HSE06": 2.42, "LAK": 2.2, "r²SCAN": 2.15, "PBEsol": 1.97}]}, {"quantity": "the energy of moving that O atom to a place on an inner site of the electrode's N, which is pushed towards the interface or into it, in eV", "methods_and_checks": ["Plane-wave PAW DFT, with waves that fade out about a cutoff of 510 eV and end at 561, a shifted 2×2×1 k-mesh and 0.2 eV of Gaussian smearing, extrapolated to none. The meta-GGA r²SCAN relaxed all the atoms, and so did the screened hybrid HSE06 for a defect that was put over 3.5 Å into the oxide. The other values, with the meta-GGA LAK's and the GGA PBEsol's, are single points on r²SCAN's structures. Each functional's last run had a search for lower electronic states, and a free spin unless a note says otherwise. A hybrid gives the oxide the widest gap of these, and is the least suited to the metal. Against 10 measured barriers for electrons, in stacks with stoichiometric interfaces, HSE06 was 1.34 eV off on average (42% of their size), mostly too low. That failed our check, as it did no better between like cases than predicting no change. Against 8 measured barriers for electrons, in stacks with oxidised interfaces, HSE06 was 0.80 eV off on average (25% of their size), mostly too low. That failed our check, as it did no better between like cases than predicting no change. A defect's shift of the barrier had the measured sign in 9 of 9 cases in HSE06, as a median over sites, though 7 of those medians were under 0.1 eV. No formation energy or size of a shift was checked. The members also differ in their sites' own bonding. Each stack has its own density, of 6 to 11 × 10¹³ defects per cm², and no energy is corrected to a lone defect."], "members": [{"member": "TiN(001), 2.0 Å from the electrode's outer plane at interface 2, where O176 had two Al and one Ti", "note": "In r²SCAN this glass's bands lie about 0.6 eV lower in its middle than near its faces, which a charged defect feels, and which the given edges average out. ", "HSE06": 5.54, "LAK": 5.63, "r²SCAN": 5.68, "PBEsol": 5.32}, {"member": "TiN(001), 2.2 Å from the electrode's outer plane at interface 1, where O237 had three Al and one Ti", "note": "In r²SCAN the bonding also changed over 5 Å from the defect (O238–Al265 and O138–Al265), which is particular to this model, and the bands' shifts include that dipole. In r²SCAN this glass's bands lie about 0.6 eV lower in its middle than near its faces, which a charged defect feels, and which the given edges average out. ", "HSE06": 6.21, "LAK": 6.28, "r²SCAN": 6.38, "PBEsol": 5.97}], "agreement": {"margin": 0.05, "all methods": {"on_each_member's_sign": {"agree": 2, "disagree": 0}, "on_each_pair's_order": {"agree": 1, "disagree": 0}}, "LAK against HSE06": {"on_each_member's_sign": {"agree": 2, "disagree": 0}, "on_each_pair's_order": {"agree": 1, "disagree": 0}, "mean_difference": 0.08, "mean_absolute_difference_as_percent_of_the_mean_size": 1.4, "mean_absolute_difference_in_changes_between_members_as_percent_of_their_mean_size": 3.0}, "r²SCAN against HSE06": {"on_each_member's_sign": {"agree": 2, "disagree": 0}, "on_each_pair's_order": {"agree": 1, "disagree": 0}, "mean_difference": 0.155, "mean_absolute_difference_as_percent_of_the_mean_size": 2.6, "mean_absolute_difference_in_changes_between_members_as_percent_of_their_mean_size": 4.5}, "PBEsol against HSE06": {"on_each_member's_sign": {"agree": 2, "disagree": 0}, "on_each_pair's_order": {"agree": 1, "disagree": 0}, "mean_absolute_difference_as_percent_of_the_mean_size": 3.9, "mean_absolute_difference_in_changes_between_members_as_percent_of_their_mean_size": 3.0}}}]}